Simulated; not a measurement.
{"formula": "Ca2Pd4CuSb3", "space_group": "P-4m2", "property": "Mössbauer parameters", "of": {"nucleus": "121Sb"}, "method": {"name": "r²SCAN", "program": "dft", "known_error": "In our tests its isomer shifts missed 16 measured ones by 0.5 mm/s on average, and its quadrupole couplings missed 83 measured ones of various elements, three of them Sb's, by 10% in the median."}, "notes": ["The parameters are for atoms at rest. Velocities are for the γ ray of 37.13 keV. The coupling is eQVzz, for the ground level's tabulated quadrupole moment Q of −543 mb (Stone, IAEA, INDC(NDS)-0833, 2021). A site's number counts its element's sites in the structure's order.", "The isomer shift is against InSb, from the density at the nucleus by a straight line that is fitted to the measured shifts of 16 sites. In our tests that line put InSb itself at +0.47 mm/s, and not at zero. How well it ranks similar crystals hasn't been tested.", "Spin–orbit coupling is left out, which can move the gradients at and beside Sb. In our tests it moved some heavy elements' by next to nothing, and Bi's in Bi₂Se₃ by over half."], "caution": "Some of these results are doubtful; see the notes after them.", "structure": {"cell": {"a": 4.441, "c": 10.717}, "sites": [["Ca", "2g", 0, 0.5, 0.2539], ["Pd", "1a", 0, 0, 0], ["Pd", "1b", 0.5, 0.5, 0], ["Pd", "2g", 0, 0.5, 0.6237], ["Cu", "1c", 0.5, 0.5, 0.5], ["Sb", "1d", 0, 0, 0.5], ["Sb", "2g", 0, 0.5, 0.8628]], "relaxed_in": "r²SCAN", "starting_structure": "a calculated one from the Alexandria database"}, "values": {"sites": {"Sb1": {"isomer_shift_mm_per_s": 1.5, "quadrupole_coupling_mm_per_s": 0.64, "Vzz_1e21_V_per_m2": -1.47, "asymmetry": 0, "Vzz_axis": "along c"}, "Sb2": {"isomer_shift_mm_per_s": 1.62, "quadrupole_coupling_mm_per_s": -0.6, "Vzz_1e21_V_per_m2": 1.38, "asymmetry": 0.1, "Vzz_axis": "at right angles to c"}}, "mean_isomer_shift_mm_per_s": 1.58}, "ground_state": {"method": "r²SCAN", "program": "dft", "energy_above_hull_meV_per_atom": 51, "magnetic_order": "none"}, "notes_on_the_results": {"notes": ["At Sb2, a coarser mesh of k-points changes the quadrupole coupling by 0.04 mm/s.", "By Löwdin's projections, Sb1's valence shell holds 1.57 s and 3.77 p electrons, of which the p orbital along the axis of Vzz holds 1.24 electrons, and the two across it 1.26 each on average; Sb2's valence shell holds 1.56 s and 3.68 p electrons, of which the p orbital along the axis of Vzz holds 1.25 electrons, and the two across it 1.22 each on average. These counts move charge from anions to cations, so they compare only between sites with like neighbours, and to about 0.03 electron. In our tests an imbalance of under 0.2 electron followed the gradient poorly. In a few test crystals an s electron was worth about −19 mm/s of shift, and a p electron +1."]}, "run_times": {"this_property": ["r²SCAN single point with electric field gradients (10 atoms, 1,960 k-points): 37 s on 16 vCPUs (AMD EPYC).", "r²SCAN single point with electric field gradients (10 atoms, 864 k-points): 62 s on 4 vCPUs (AMD EPYC).", "r²SCAN single point (10 atoms, 432 k-points): 58 s on 4 vCPUs (AMD EPYC).", "Together these used 18 vCPU-minutes."]}}